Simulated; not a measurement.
{"formula": "La2InBi4", "space_group": "P-4m2", "property": "plasma frequency and Fermi velocity", "method": {"name": "r²SCAN+rVV10", "program": "The DFT code and BoltzTraP2 26.3.1", "known_error": "In our tests on 28 metals, its plasma frequencies missed the measured ones by 13% in the median and were mostly too high, most of all in the magnets Fe and FeSn, at 1.7 and 2.6 times the measured."}, "notes": ["BoltzTraP2 interpolated the bands from 594 irreducible k-points. The sums over the Fermi surface are at 300 K, without spin–orbit coupling. The plasma frequency is Drude's, unscreened. All electrons are taken to have one mean free path λ, which isn't calculated. Correlations that make electrons heavier are left out."], "values": {"plasma_frequency_eV": 4.09, "rms_fermi_velocity_1e5_m_per_s": 8.79, "resistivity_times_mean_free_path_1e-16_ohm_m2": 29.1, "lowest_plasma_frequency_eV": 1.27, "highest_plasma_frequency_eV": 4.93, "resistivity_times_mean_free_path_along_best_axis_1e-16_ohm_m2": 20.8, "resistivity_times_mean_free_path_along_worst_axis_1e-16_ohm_m2": 144}, "structure": {"cell": {"a": 4.602, "c": 10.811}, "sites": [["La", "2g", 0, 0.5, 0.2653], ["In", "1a", 0, 0, 0], ["Bi", "1c", 0.5, 0.5, 0.5], ["Bi", "1d", 0, 0, 0.5], ["Bi", "2g", 0, 0.5, 0.8256]], "relaxed_in": "r²SCAN+rVV10", "starting_structure": "a calculated one, made by putting other elements into a structure from the Materials Project or the Crystallography Open Database and relaxing it with the learned potential PET-OMat"}, "ground_state": {"method": "r²SCAN+rVV10", "program": "dft", "energy_above_hull_meV_per_atom": 14, "magnetic_order": "none"}, "notes_on_the_results": {"notes": ["The plasma frequency is 4.93 eV in the ab plane and 1.27 along c, with a root mean square of 4.09. On their own k-mesh, these sums have 0.27 states per eV and atom at the Fermi level.", "The resistivity times λ is 20.8 × 10⁻¹⁶ Ω m² in the ab plane and 144 along c, with a harmonic mean of 29.1.", "The remaining notes are on the crystal's structure and ground state.", "Spin–orbit coupling takes the ground state's density of states at the Fermi level from 0.26 to 0.35 per eV per atom."]}, "run_times": {"this_property": ["r²SCAN+rVV10 single point with band energies (7 atoms, 196 k-points, bands at 40 k-points): 21 s on 4 vCPUs (AMD EPYC).", "r²SCAN+rVV10 single point with band energies, 6 runs (7 atoms, 196 k-points): from 12 s (bands at 98 k-points) to 30 s (bands at 320 k-points) on 16 vCPUs (AMD EPYC), summing to 2.0 min.", "BoltzTraP2, band interpolation and Boltzmann transport, 4 runs (7 atoms, 3 bands): from 5 s (40 irreducible k-points) to 7 s (594 irreducible k-points) on 4 vCPUs, summing to 25 s.", "Together these used 35 vCPU-minutes."]}}